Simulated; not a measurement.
{"formula": "Cu2HgSiTe2Se2", "space_group": "C2", "property": "point defect", "of": {"defect": "Se on Te's site"}, "method": {"name": "HSE06 supercell at one k-point, with the atoms held where r²SCAN+rVV10 left them after a search in PBEsol, and corrected for its size", "program": "VASP 6.6.1, with our DFT code for the band gap and the permittivities, and pydefect 0.10.1 for the correction"}, "notes": ["An electron that might trap itself beside it wasn't sought. Only the nearest neighbours are listed, so longer bonds may be left out.", "The remaining notes are on the crystal's structure and ground state.", "r²SCAN+rVV10 puts Cu's and Ag's filled d levels too high, so such a compound's gap is typically 0.6 to 1.1 eV too narrow, and can close."], "caution": "Some of these results are doubtful; see the notes after them.", "values": {"host_band_gap_eV": 0.84, "stable_charges": [0], "transition_levels": []}, "structure": {"cell": {"a": 12.661, "b": 5.932, "c": 5.909, "beta": 116.7}, "sites": [["Cu", "4c", 0.2499, 0, 0.2774], ["Hg", "2a", 0, 0.507, 0], ["Si", "2b", 0, 0.0332, 0.5], ["Te", "4c", 0.1391, 0.7859, 0.8607], ["Se", "4c", 0.1297, 0.2366, 0.4011]], "relaxed_in": "r²SCAN+rVV10", "starting_structure": "a calculated one from the Open Quantum Materials Database"}, "ground_state": {"method": "r²SCAN+rVV10", "program": "our DFT code", "energy_above_hull_meV_per_atom": 31, "magnetic_order": "none"}, "notes_on_the_results": {"notes": ["Charges from +2 to −2 were calculated, in a supercell of 48 atoms whose images lie 11.0 Å apart. There, at one mean-value k-point, away from Γ, VASP relaxed 15 defect structures with PBEsol, and then, with r²SCAN+rVV10, the best at each charge that the defect held. A relaxation stops, often at its first step in the second functional, once it is predicted to gain under 4 meV more in the first or 8 meV in the second, and that gain is counted. One that runs out of steps may have up to 50 meV left. The size correction (after Kumagai and Oba) uses a static permittivity of 12.4 to 15.8 by axis, from our DFT code's perturbation theory with r²SCAN. That functional gives this crystal a direct gap of only 0.25 eV, so the permittivity is a rough one, from a coarse k-mesh that avoids the points of high symmetry.", "VASP then ran HSE06 on one of the defect's structures and on the perfect cell, with the atoms held. Those are the states that were stable in r²SCAN or might become so, and the hybrid hasn't tested any other charge. The valence-band top is the perfect cell's highest level, moved by r²SCAN's step from its k-point to the true top, and the gap of 0.8 eV is HSE06's by our DFT code. These values leave out spin–orbit coupling, which narrows the ground state's gap by 0.06 eV.", "The defect is neutral at every Fermi level, with no level found in the gap. No positive state was found to be stable in the gap. No negative state was found to be stable in the gap.", "Counting from the valence-band top, the study from r²SCAN+rVV10's energies, in the same gap, has no level in the gap.", "At a charge of 0, it has 1 Si at 2.33 Å, 2 Cu at 2.43 Å and 1 Hg at 2.73 Å, where Te had 1 Si at 2.53 Å, 2 Cu at 2.56 Å and 1 Hg at 2.80 Å."], "on_the_method": {"known_error": "This sort of defect wasn't checked systematically, but donors' levels deeper than 0.1 eV were 0.3 eV from measured ones on average, and anion vacancies' 0.5 eV."}}, "run_times": {"this_property": ["Our DFT code, r²SCAN single point, 2 runs (8 atoms): 9 s (48 k-points) and 23 s (200 k-points) on 4 vCPUs (AMD EPYC).", "Our DFT code, r²SCAN single point with band energies (8 atoms, 135 k-points, bands at 172 k-points): 20 s on 16 vCPUs (AMD EPYC).", "Our DFT code, r²SCAN single point with band energies (8 atoms, 135 k-points, bands at 5 k-points): 14 s on 4 vCPUs (AMD EPYC).", "Our DFT code, HSE06 single point with band energies, 2 runs (8 atoms, 75 k-points): 95 s (bands at 1 k-point) and 2.4 min (bands at 5 k-points) on 16 vCPUs (AMD EPYC).", "Our DFT code, HSE06 single point (8 atoms, 75 k-points): 59 s on 16 vCPUs (AMD EPYC).", "Our DFT code, r²SCAN single point with band energies (8 atoms, 5×5×5 k-mesh, bands at 4 k-points): 13 s on 4 vCPUs (AMD EPYC 9R45).", "Our DFT code, r²SCAN DFPT permittivity and Born charges with their ground state (8 atoms, 50 k-points): 7.2 min on 4 vCPUs (AMD EPYC 9R45).", "Our DFT code, r²SCAN DFPT Γ-point phonons with their ground state (8 atoms, 50 k-points): 57 min on 4 vCPUs (Intel Xeon 6975P-C).", "pydefect, finite-size charge corrections, 12 runs: 2 s each on 4 vCPUs (AMD EPYC), summing to 24 s.", "Its runs, timed or not, include those on the perfect crystal, and the semilocal search for the defect's structures."]}}